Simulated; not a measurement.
{"material": "amorphous SiO₂/largely crystalline HfO₂ with an oxide layer of 75% Sc and 25% Ag", "family": "dipole layers between amorphous silica and largely crystalline hafnia", "design": {"dopant": "Sc", "codopant": "Ag", "share": 25}, "added_cations_1e14_per_cm2": {"Ag": 1.81, "Sc": 5.44}, "method": "Learned potentials made this structure. NEP89 quenched the two films, and PET-MAD relaxed them, and then, with every mass set to 25 u, melted the middle of the stack at 5000 K, held it at 3200 K for 4.5 ps, cooled it to 1400 K in 9 ps and then to 100 K, and relaxed it. r²SCAN at 500 eV (PAW, Γ point, dipole correction) then relaxed it for up to 12 steps, towards 0.12 eV/Å. Atoms tagged 0 stayed where the potentials put them, and those tagged 2 moved as one body. The undoped stacks' and crystalline oxides' values were calculated beforehand in the DFT code, with the same PAW files. A threshold shift is the vacuum step of a blank, which is the same stack with a layer of HfO₂, less this stack's.", "check_against_measurements": "This method missed its check: for six elements, differences between mean shifts were 0.32 V off, where 0.25 was allowed and predicting no change gives 0.44. That supports a large change's direction, and not its size. The other quantities are unchecked. No measured shift was compared for Ag. Measured with Sc alone, in other stacks: −0.05 V for a whole film of its oxide, with fixed charge taken out (Adachi et al., ECS Transactions 11(4), 157, 2007).", "limits": "There is no silicon channel, gate metal or fixed charge, and the layer was put at the interface by hand. The potentials have no explicit long-range electrostatics. PET-MAD's energies favour large dipoles more than r²SCAN's do, so it probably exaggerates differences between layers. The slab's free faces can set its gap. The melt's height is fixed by an assumed volume for each oxide, which the added thickness mostly repeats.", "note": "This is one small glass. Its step scatters from glass to glass by 0.6 to 1.2 V, depending on the layer, so only the mean of many is a prediction. A state's shares are as the DFT code divides it among the atoms, and another division would give other shares.", "zero_of_the_shifts": "The blank only adds HfO₂ to HfO₂, which should shift nothing, yet its vacuum step lies 0.26 ± 0.05 V from that of the stack with no layer, for an unknown cause. So the zero of these shifts is unsure by about that much, and those from the blank were mostly more negative than the measured ones.", "threshold_shift_of_all_cells_V": {"mean": -0.388, "standard_error": 0.074, "cells": 125, "mean_from_the_stack_with_no_layer": -0.122}, "r2SCAN": {"vacuum_step_hafnia_less_silica_eV": -0.406, "slab_gap_eV": 3.459, "highest_filled_state_shares": {"Si": 0.02, "O": 0.88, "Hf": 0.01, "Sc": 0.03, "Ag": 0.05}, "lowest_empty_state_shares": {"Si": 0.07, "O": 0.47, "Hf": 0.0, "Sc": 0.02, "Ag": 0.43}, "threshold_shift_V": -1.569, "largest_force_left_eV_per_angstrom": 0.08, "dopants": {"Ag": {"effective_coordination_number": 4.08, "oxygen_bond_angstrom": 2.487, "share_of_its_oxygens_on_Si": 0.78, "share_of_its_oxygens_on_Hf": 0.33}, "Sc": {"effective_coordination_number": 4.65, "oxygen_bond_angstrom": 2.05, "share_of_its_oxygens_on_Si": 0.57, "share_of_its_oxygens_on_Hf": 0.52}}, "Si_O_Si_bridges": 40, "oxygens_on_one_Si": 16, "O_O_bonds": 0}, "structure_from_the_learned_potentials": {"cell_angstrom": [10.5, 10.5, 29.0], "elements": "Si Si O O O Si O Si Si O O Si O O Si O O O O O O Si O O Si Si Si Si O O O Si O O O O Si O Si O O O O O Si O O O Si O O Si O Si O O Si O O O Si O Si O O O O O Si O Si O O O O Hf O Hf O Hf O O Hf O Hf Hf O O Hf O O O Hf O Hf O Hf O O O Hf O Hf O Hf Hf O Hf O O O O O O O O O O O O Hf O O O O Hf Hf O O Hf O O O Hf Hf Hf O Hf O O Hf O O O O Sc O O O O O O Sc Sc Sc O Sc O Ag Ag Sc O", "tags": "011011000100011110110110101111011001110111111100100100111010000011000100212111112222122221121212211111221112212111212121221212121222212221112211111111111111111111", "positions_angstrom": [[5.265, 9.789, 6.324], [7.548, 5.764, 9.358], [10.019, 3.203, 11.194], [4.364, 3.748, 6.729], [8.616, 5.308, 10.476], [7.455, 2.034, 16.028], [2.082, 4.79, 7.379], [4.171, 7.804, 8.337], [0.012, 1.104, 7.051], [3.159, 9.461, 12.016], [4.382, 6.175, 8.057], [0.307, 8.926, 6.059], [2.952, 1.602, 7.534], [9.763, 1.17, 12.982], [8.995, 8.795, 11.389], [1.021, 10.293, 14.287], [7.087, 3.579, 15.576], [5.263, 8.869, 7.701], [7.653, 2.116, 9.648], [10.328, 8.912, 12.293], [6.665, 4.502, 8.85], [3.763, 8.054, 11.496], [1.803, 2.928, 9.254], [0.81, 10.486, 6.162], [0.78, 1.198, 13.487], [8.231, 9.89, 6.296], [1.908, 5.541, 12.197], [0.003, 8.974, 13.946], [5.718, 3.356, 11.045], [2.011, 1.338, 12.438], [0.596, 0.721, 8.549], [6.58, 7.011, 11.753], [9.076, 1.864, 15.69], [3.448, 6.298, 5.688], [4.139, 8.991, 5.398], [8.23, 10.23, 11.363], [3.143, 0.513, 11.611], [6.779, 0.876, 15.162], [2.056, 1.378, 8.867], [2.748, 6.908, 11.909], [9.325, 8.305, 9.872], [9.537, 7.021, 16.469], [6.556, 6.81, 10.123], [5.26, 7.891, 12.114], [10.092, 4.609, 10.461], [4.621, 1.1, 11.9], [1.498, 8.148, 5.268], [10.365, 4.466, 8.856], [10.4, 2.837, 15.797], [6.758, 9.815, 5.638], [2.825, 8.132, 7.479], [6.391, 3.105, 9.598], [8.307, 6.558, 8.149], [2.994, 7.885, 5.871], [3.962, 8.139, 9.877], [2.823, 0.582, 10.021], [5.577, 2.351, 12.316], [8.932, 0.849, 6.688], [7.938, 7.805, 12.125], [9.318, 9.075, 5.37], [3.603, 5.219, 6.949], [0.397, 2.699, 6.94], [4.455, 2.186, 7.335], [5.073, 0.924, 6.498], [7.112, 1.874, 12.594], [0.666, 5.599, 11.15], [5.297, 2.321, 8.734], [10.45, 8.149, 7.478], [1.056, 3.74, 8.049], [2.056, 7.198, 16.72], [9.045, 8.014, 8.307], [8.076, 9.159, 7.729], [2.203, 5.639, 23.672], [5.803, 7.019, 19.985], [9.198, 5.639, 23.669], [9.273, 8.532, 17.84], [2.412, 4.39, 16.1], [4.075, 5.984, 19.658], [2.373, 7.034, 19.786], [7.523, 0.586, 19.477], [9.192, 2.83, 23.728], [2.197, 0.389, 23.678], [0.45, 1.681, 23.306], [0.454, 0.427, 21.722], [6.046, 4.825, 14.234], [9.205, 9.518, 22.209], [9.203, 0.39, 23.68], [0.449, 3.154, 21.92], [3.951, 6.929, 23.304], [0.716, 4.858, 17.974], [4.254, 7.347, 18.0], [5.7, 8.079, 23.731], [7.373, 5.712, 19.68], [5.696, 0.389, 23.665], [2.188, 8.443, 18.349], [7.458, 0.422, 21.722], [2.201, 4.267, 22.201], [9.222, 4.98, 20.076], [9.16, 9.67, 20.016], [1.97, 1.78, 19.412], [5.634, 3.167, 18.426], [5.646, 9.76, 19.981], [9.196, 4.264, 22.202], [7.436, 5.675, 21.722], [0.594, 5.798, 19.649], [3.801, 0.674, 19.477], [4.954, 3.115, 13.606], [5.694, 4.269, 22.205], [2.203, 2.831, 23.729], [7.75, 7.084, 18.244], [2.201, 8.081, 23.73], [0.46, 9.83, 17.88], [2.161, 9.775, 20.067], [5.714, 1.739, 19.784], [7.455, 8.4, 21.919], [6.838, 6.193, 15.464], [5.696, 5.637, 23.683], [7.538, 9.681, 17.973], [3.938, 0.42, 21.717], [9.069, 9.368, 14.595], [5.701, 9.51, 22.201], [5.693, 2.829, 23.729], [2.306, 4.477, 20.012], [3.952, 8.396, 21.912], [3.95, 2.174, 17.921], [3.946, 1.68, 23.298], [2.197, 3.463, 18.07], [3.948, 3.143, 21.904], [5.687, 4.452, 20.086], [7.45, 6.928, 23.306], [0.454, 8.4, 21.909], [0.455, 5.676, 21.717], [7.443, 3.149, 21.91], [0.317, 0.567, 19.58], [0.453, 6.933, 23.3], [2.202, 9.517, 22.203], [3.955, 5.672, 21.72], [8.218, 5.492, 16.573], [4.119, 4.715, 18.034], [6.573, 5.63, 12.555], [7.446, 1.683, 23.3], [9.206, 8.079, 23.732], [0.94, 2.504, 14.489], [7.211, 4.537, 18.044], [7.053, 1.888, 17.602], [2.888, 3.922, 14.092], [0.105, 7.571, 18.937], [1.444, 5.363, 13.766], [0.694, 7.682, 14.459], [3.612, 9.901, 17.942], [9.195, 1.674, 19.439], [9.825, 4.37, 15.722], [8.024, 0.299, 13.794], [5.911, 8.433, 18.548], [0.741, 6.101, 15.599], [4.267, 5.474, 14.654], [3.648, 6.008, 16.482], [0.789, 2.329, 17.042], [6.704, 10.382, 9.484], [2.083, 0.347, 16.375], [8.721, 1.785, 11.286], [2.871, 4.259, 12.131]]}, "structure_after_r2SCAN": {"cell_angstrom": [10.5, 10.5, 29.0], "elements": "Si Si O O O Si O Si Si O O Si O O Si O O O O O O Si O O Si Si Si Si O O O Si O O O O Si O Si O O O O O Si O O O Si O O Si O Si O O Si O O O Si O Si O O O O O Si O Si O O O O Hf O Hf O Hf O O Hf O Hf Hf O O Hf O O O Hf O Hf O Hf O O O Hf O Hf O Hf Hf O Hf O O O O O O O O O O O O Hf O O O O Hf Hf O O Hf O O O Hf Hf Hf O Hf O O Hf O O O O Sc O O O O O O Sc Sc Sc O Sc O Ag Ag Sc O", "tags": "011011000100011110110110101111011001110111111100100100111010000011000100212111112222122221121212211111221112212111212121221212121222212221112211111111111111111111", "positions_angstrom": [[5.265, 9.789, 6.324], [7.571, 5.746, 9.368], [10.046, 3.172, 11.173], [4.364, 3.748, 6.729], [8.65, 5.295, 10.483], [7.594, 1.912, 16.096], [2.082, 4.79, 7.379], [4.171, 7.804, 8.337], [0.012, 1.104, 7.051], [3.215, 9.439, 12.01], [4.382, 6.175, 8.057], [0.307, 8.926, 6.059], [2.952, 1.602, 7.534], [9.8, 1.143, 12.993], [9.048, 8.75, 11.393], [1.052, 10.235, 14.282], [7.22, 3.462, 15.649], [5.263, 8.869, 7.701], [7.66, 2.107, 9.656], [10.406, 8.816, 12.267], [6.665, 4.502, 8.85], [3.794, 8.015, 11.507], [1.805, 2.927, 9.251], [0.81, 10.486, 6.162], [0.817, 1.152, 13.506], [8.231, 9.89, 6.296], [1.97, 5.486, 12.237], [0.055, 8.91, 13.929], [5.745, 3.36, 11.051], [2.032, 1.29, 12.437], [0.596, 0.721, 8.549], [6.616, 6.963, 11.796], [9.212, 1.754, 15.774], [3.448, 6.298, 5.688], [4.139, 8.991, 5.398], [8.309, 10.196, 11.348], [3.17, 0.491, 11.602], [6.88, 0.818, 15.178], [2.056, 1.378, 8.867], [2.784, 6.87, 11.938], [9.35, 8.276, 9.866], [9.663, 6.872, 16.611], [6.578, 6.756, 10.169], [5.284, 7.837, 12.134], [10.125, 4.591, 10.471], [4.639, 1.106, 11.878], [1.498, 8.148, 5.268], [10.365, 4.466, 8.856], [10.547, 2.709, 15.888], [6.758, 9.815, 5.638], [2.825, 8.132, 7.479], [6.399, 3.099, 9.597], [8.307, 6.558, 8.149], [2.994, 7.885, 5.871], [3.985, 8.113, 9.884], [2.823, 0.572, 10.015], [5.614, 2.339, 12.312], [8.932, 0.849, 6.688], [7.964, 7.79, 12.126], [9.318, 9.075, 5.37], [3.603, 5.219, 6.949], [0.397, 2.699, 6.94], [4.455, 2.186, 7.335], [5.073, 0.924, 6.498], [7.14, 1.826, 12.565], [0.708, 5.541, 11.203], [5.297, 2.321, 8.734], [10.45, 8.149, 7.478], [1.056, 3.74, 8.049], [2.178, 6.984, 16.836], [9.045, 8.014, 8.307], [8.076, 9.159, 7.729], [2.372, 5.313, 23.845], [5.968, 6.684, 20.146], [9.368, 5.312, 23.842], [9.436, 8.28, 18.108], [2.569, 4.179, 16.18], [4.228, 5.658, 19.828], [2.536, 6.718, 19.965], [7.673, 0.284, 19.664], [9.361, 2.503, 23.901], [2.367, 0.062, 23.851], [0.619, 1.354, 23.479], [0.623, 0.1, 21.896], [6.173, 4.751, 14.336], [9.374, 9.192, 22.382], [9.373, 0.064, 23.853], [0.618, 2.827, 22.093], [4.12, 6.602, 23.478], [0.901, 4.562, 18.146], [4.374, 7.063, 18.195], [5.869, 7.752, 23.905], [7.544, 5.378, 19.849], [5.865, 0.062, 23.838], [2.338, 8.141, 18.538], [7.628, 0.095, 21.895], [2.371, 3.94, 22.374], [9.39, 4.649, 20.244], [9.328, 9.334, 20.178], [2.094, 1.481, 19.524], [5.791, 2.872, 18.564], [5.789, 9.439, 20.157], [9.365, 3.938, 22.376], [7.606, 5.349, 21.895], [0.769, 5.474, 19.828], [3.952, 0.37, 19.621], [5.039, 3.074, 13.639], [5.863, 3.942, 22.378], [2.372, 2.504, 23.902], [7.951, 6.786, 18.452], [2.37, 7.754, 23.903], [0.622, 9.551, 18.064], [2.326, 9.476, 20.243], [5.903, 1.422, 19.904], [7.624, 8.073, 22.093], [6.978, 6.064, 15.609], [5.865, 5.31, 23.856], [7.672, 9.399, 18.168], [4.108, 0.093, 21.89], [9.09, 9.282, 14.494], [5.871, 9.184, 22.374], [5.862, 2.502, 23.902], [2.484, 4.155, 20.174], [4.121, 8.069, 22.085], [4.108, 1.876, 18.101], [4.115, 1.353, 23.471], [2.355, 3.173, 18.189], [4.117, 2.817, 22.077], [5.856, 4.119, 20.248], [7.619, 6.602, 23.479], [0.623, 8.073, 22.083], [0.624, 5.35, 21.89], [7.612, 2.822, 22.083], [0.486, 0.264, 19.771], [0.623, 6.606, 23.473], [2.372, 9.19, 22.376], [4.124, 5.346, 21.894], [8.339, 5.329, 16.727], [4.259, 4.424, 18.165], [6.642, 5.611, 12.654], [7.615, 1.356, 23.474], [9.375, 7.752, 23.905], [1.013, 2.433, 14.522], [7.328, 4.3, 18.157], [7.21, 1.684, 17.662], [2.997, 3.867, 14.147], [0.292, 7.252, 19.114], [1.544, 5.312, 13.821], [0.764, 7.656, 14.526], [3.716, 9.628, 18.09], [9.346, 1.351, 19.615], [9.983, 4.251, 15.872], [8.054, 0.233, 13.767], [6.07, 8.105, 18.735], [0.833, 6.06, 15.642], [4.398, 5.368, 14.777], [3.764, 5.765, 16.639], [0.966, 2.111, 17.074], [6.746, 10.371, 9.528], [2.162, 0.045, 16.437], [8.763, 1.749, 11.285], [2.942, 4.214, 12.165]]}, "run_times": ["melt and quench of 2 cells with the learned potential PET-MAD, 64 runs (162 atoms): 1,986 to 4,595 s each on 4 vCPUs (AMD EPYC, Intel Xeon).", "r²SCAN relaxation, 125 runs (162 atoms): 136 to 668 s each on 16 vCPUs (AMD EPYC, Intel Xeon).", "HSE06 single point, 4 runs (162 atoms): 524 to 683 s each on 16 vCPUs (AMD EPYC)."]}